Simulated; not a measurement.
{"film": "amorphous Sn–Zn oxide (Sn:Zn = 2:1)", "defect": "one added H", "series": "Added H atoms in amorphous Sn–Zn oxide (Sn:Zn = 2:1), from site to site", "method": "Plane-wave PAW DFT in our DFT code, at the one k-point (¼, ¼, ¼) and at the film's own fixed lattice. r²SCAN found the structures, with the middle of a smooth cutoff at 330 eV in the searches and then at 540 eV. HSE06, DD-PBE0 and HISS are single points at those structures, at 510 eV. DD-PBE0 has 1/ε∞ = 0.261 of exact exchange, by the film's calculated ε∞, and HISS is a double range-separated hybrid. An even number of electrons was relaxed without spin, and then tested for a lower magnetic state in r²SCAN, but in the hybrids only at saddles with a narrow gap. \"HSE06, relaxed\" is no single point, but has each structure converged again in HSE06. At each charge DFT relaxed starting structures about the site, and for a full shell that stayed there a learned potential proposed more. The lowest form at the site was taken, which needn't be the lowest in the cell. Where hops were searched, it then settled, step by step, into any lower minimum that it reaches with its electrons kept, either over less than 0.2 eV or, if that minimum is no hop away, by a way no higher than its lowest hop. Values are for the settled form unless they say otherwise. H was searched throughout one sphere, of radius 3.5 Å about an O, so its forms lie at different places. At +1 it's a hydroxyl. At −1 it was searched as H⁻ on metal, and separately as a hydroxyl beside two electrons that metals trap within 4.2 Å of the H, and a level takes the lower of those in each method unless it says otherwise. That second search mostly began by drawing two metals together as the O between them made way, or by making room for a lone pair on any Sn, Sb or Ge. It had no learned potential, hops or settling, so how fast its form arises is unknown, and charge 0 wasn't started from it. A hop moves an O or H by over 1.5 Å to another site, or changes what an H is bonded to. It keeps any trapped electrons at every minimum and saddle on its way, and in r²SCAN has a barrier back of at least 0.15 eV. Its barrier is r²SCAN's highest saddle over the start, with no zero-point energy or correction for images. Where it has several, those within 0.1 eV of that one were tested too, and some lower ones, as where its prefactor is large. Its rate adds the waiting time over any of them that lengthens the wait by a quarter or more in some method. An untested one may still be the slowest. A rate is along that one way, and counts no time in any minimum but the start. A hop's end may fall further. A single hop may be undone, so these aren't the activation energies of diffusion. Climbing-image nudged elastic bands (NEBs) ran towards the likeliest neighbouring minima. A saddle was sought at each hump, and any that converged was relaxed down both sides, until saddles, or NEBs with no hump, joined the two ends, or a few rounds had run. The lowest hops found are given, with each sort of end in turn. Rates are from harmonic transition-state theory with quantum modes and no thermal expansion, times Skodje and Truhlar's tunnelling factor for a parabolic barrier. A prefactor is one saddle's rate divided by exp(−barrier/kT), so it includes the zero-point energy, which the barrier leaves out. Every method's rate has r²SCAN's prefactor, in which any other mode within 15 cm⁻¹ of zero counts as 15. The modes are the whole cell's, at the lower cutoff. Structures and charges are r²SCAN's. A metal counts as bonded to O and to H within 2.6 and 2.35 Å for Sn and 2.5 and 2.25 Å for Zn. A bond to O is broken or made if it passes that by 0.15 Å on both sides. Coordinates are in Å from the O, the vacant site, the H or the middle of two H.", "film's_making": "The film is modelled by 6 cubic and periodic cells of 152 atoms, with no surface and no hydrogen of their own. They're fully oxidised (Sn at +4, Zn at +2), so no cation dopes them, and they have no carriers. A learned potential cooled each from a melt, at 30 K/ps from 1,900 to 700 K, at no pressure. Its cations began mixed at random, and cells so small can't show whether they would separate. r²SCAN relaxed the cells to zero pressure, though a cube keeps a shear stress, mostly of 1 to 2 GPa, and aged them: it put a vacancy (neutral, and +2) or a proton at each O, or a hydride beside each metal atom, relaxed, undid that and relaxed again, and kept forms that were over 0.04 eV lower with no O–O or metal–metal bond. A wider search can still find lower ones. A sputtered or ALD film isn't made so, and its structure may differ.", "known_errors": "A random sample of defects was repeated, across some tens of amorphous oxides of In or Sn with various other cations. At the same structures, 55 r²SCAN barriers differed in VASP by 0.04 eV (root mean square; 5% of their mean). Against the RPA at the same structures, 227 barriers differed by 14% of their mean in r²SCAN, 8% in HSE06, 7% in DD-PBE0 and 18% in HISS (root mean squares). On average r²SCAN's were 7% lower, and HISS's 7% higher. The following tests are of the same methods in amorphous In–Ga–Zn oxides, and not in this film. At 34 sites r²SCAN's search was repeated with twice the effort and another seed. Of their 50 lowest barriers, 37 stayed within 0.05 eV. The rest moved by a median of 24%, and three several-fold, mostly as the defect began in another form. At the full cutoff and with opposite finite differences, 12 hops' r²SCAN prefactors moved by 0.08 of a decade (root mean square; 20%), but the harmonic approximation itself wasn't tested. Converged again in cells eight times as large, in r²SCAN at the lower cutoff, 61 barriers moved by 0.10 eV (root mean square; 12% of their mean), and most where the defect rearranges the film widely. Nine more had saddles whose filled level lay over r²SCAN's conduction edge or within 0.3 eV of it, and at least four of those ionised. Even with their electrons kept at the defect, the nine fell by 25% on average (17% in HSE06 at those structures), and two by over 75%. ", "lab_check": "Nothing that this method gives for defects in this film has been checked against measurements. Against six measured amorphous oxides with Sn or Mg, HSE06's gaps were on average 31% too narrow, and HISS's and DD-PBE0's 12 and 15% off (root mean squares). What follows is of the same method in oxides of In, Ga and Zn alone. We found no measurement of single hops in a film, or of H⁻'s, so only H⁺'s long-range diffusion was tested. For H⁺ in crystalline In₂O₃, HSE06's diffusivity at 450 °C was 6 times the measured one, within our bar of 30 times, but its activation energy was 44% (0.21 eV) too high, which misses our bar of 25%. In amorphous InGaZnO₄, HSE06's diffusivity (a geometric mean of eight cells) was off from four measured ones by a factor of 12 (from the logarithms' root mean square), within the bar of 30, being about 12 times too low at 100 °C and 19 times too high at 400. Its activation energy was 54% (0.44 eV) over the slope through those four, which misses the bar of 25%, and the other methods' were 46 to 68% over. The search was widened after the first comparison, in which HSE06 had a factor of 14 and 61%. The four are from one study, by way of a later paper's figure, of films rich in H whose ratio we took to be 1:1:1, and don't lie on one line: deuterium's slope up to 200 °C is 0.89 eV, and H's from 300 °C is 1.29. In crystalline ZnO, where we set no bar as measured slopes disagree, HSE06's diffusivity at 300 °C was about 85 times two measured ones, which traps may lower. Models of films' anneals and transistors' drift that were built on like calculations have missed their tests against measurements.", "cell": {"atoms": "Sn38 Zn19 O95", "side_Å": 12.38, "film's_density_g/cm³": 6.33}, "site": "cell 6, site 126, an O that was chosen at random, apart from its cell's others", "charges": [{"charge": "+1", "start": {"hydrogen_is": "a hydroxyl", "hydrogen": [{"nearest_O_Å": 1.002, "next_O_Å": 1.58, "between_those_O_Å": 2.54, "nearest_O's_metals": "Sn at 2.02 Å (6 O), Sn at 2.09 Å (6 O)", "Bader_charge_e": 0.63}]}, "search": "16 relaxations at neighbouring places, 38 NEBs and 51 saddles", "hops": [{"hop": "the proton moves to another O", "saddles_on_the_way": 2, "H_moves_Å": [3.57], "film's_change": {"furthest_move": "Zn by 0.66 Å", "move_over_0.5_Å": "1 Zn and 1 O", "bonds_broken": "1 Sn–O and 1 Zn–O", "bonds_made": "1 Zn–O"}, "saddle": {"its_unstable_mode_moves_most": "H", "hydrogen": [{"nearest_O_Å": 1.217, "next_O_Å": 1.22, "between_those_O_Å": 2.31, "nearest_O's_metals": "Sn at 2.00 Å (6 O), Sn at 2.04 Å (6 O)", "Bader_charge_e": 0.62}], "atoms_within_3.5_Å_of_the_moving_H_xyz": "H 0.00 0.00 0.00; O 0.72 -0.81 -0.56; O -0.16 1.20 0.18; Sn 1.96 0.76 -0.58; Zn -1.97 1.04 -1.01; O -1.31 -2.35 0.47; O 2.35 0.19 1.49; Sn 0.42 -2.82 -0.51; O -2.07 -0.73 -1.99; O -3.09 0.15 0.36; Sn 1.35 -1.27 2.55; Sn -0.63 2.85 1.33; O 0.02 0.05 3.26; O -1.14 2.31 -2.23; O 1.81 1.81 -2.26; O 1.10 -2.90 1.45; O 2.39 2.48 0.37", "imaginary_wavenumber_cm⁻¹": 1069}, "end": {"hydrogen_is": "a hydroxyl", "hydrogen": [{"nearest_O_Å": 0.968, "next_O_Å": 2.41, "between_those_O_Å": 3.14, "nearest_O's_metals": "Sn at 2.10 Å (6 O), Zn at 2.23 Å (6 O), Sn at 2.40 Å (6 O)", "Bader_charge_e": 0.58}]}, "end_over_the_start_eV": {"r²SCAN": -0.08, "HSE06": -0.1, "DD-PBE0": -0.1, "HISS": -0.15}, "barrier_eV": {"r²SCAN": 0.45, "HSE06": 0.44, "DD-PBE0": 0.45, "HISS": 0.48}, "barrier's_range_across_methods": {"eV": 0.04, "percent_of_their_mean": 9}, "zero-point_change_eV": -0.12, "other_saddles_that_slow_it": [{"over_r²SCAN's_highest_eV": {"r²SCAN": -0.02, "HSE06": 0.01, "DD-PBE0": 0.0, "HISS": -0.02}, "imaginary_wavenumber_cm⁻¹": 545, "zero-point_change_eV": -0.02, "prefactor_THz": {"100 °C": 23.0, "250 °C": 24.0, "400 °C": 25.0}}], "rates": {"100 °C": {"prefactor_THz": 300.0, "log10_of_the_rate_per_second": {"r²SCAN": 7.6, "HSE06": 7.2, "DD-PBE0": 7.2, "HISS": 7.1}, "range_in_decades": 0.5, "H's_rate_over_D's": 1.7}, "250 °C": {"prefactor_THz": 84.0, "log10_of_the_rate_per_second": {"r²SCAN": 9.1, "HSE06": 8.9, "DD-PBE0": 8.9, "HISS": 8.8}, "range_in_decades": 0.4, "H's_rate_over_D's": 1.7}, "400 °C": {"prefactor_THz": 46.0, "log10_of_the_rate_per_second": {"r²SCAN": 10.0, "HSE06": 9.9, "DD-PBE0": 9.8, "HISS": 9.7}, "range_in_decades": 0.3, "H's_rate_over_D's": 1.7}}, "notes": ["Its rates, and H's over D's (in r²SCAN), count the other saddle given too, while the barrier and the prefactor beside them are those of r²SCAN's highest alone. A height over it is from single points at both saddles, as the search left them, with spin tested only at a narrow gap."]}, {"hop": "the proton moves to another O", "saddles_on_the_way": 1, "H_moves_Å": [3.2], "film's_change": {"furthest_move": "O by 1.11 Å", "move_over_0.5_Å": "1 O", "bonds_made": "1 Sn–O"}, "saddle": {"its_unstable_mode_moves_most": "H", "hydrogen": [{"nearest_O_Å": 1.211, "next_O_Å": 1.3, "between_those_O_Å": 2.51, "nearest_O's_metals": "Zn at 2.00 Å (4 O), Sn at 2.05 Å (6 O), Sn at 2.40 Å (6 O)", "Bader_charge_e": 0.62}], "atoms_within_3.5_Å_of_the_moving_H_xyz": "H 0.00 0.00 0.00; O 1.03 -0.29 0.57; O -1.10 0.39 -0.57; O -0.30 -1.90 -1.35; O -0.44 1.84 1.48; Zn 1.77 1.56 0.74; O -1.69 -1.38 1.39; Sn -0.97 2.38 -0.61; O 1.11 2.16 -1.07; Sn 1.80 -1.91 -0.43; Sn -2.28 -1.28 -0.64; Sn -1.49 0.34 2.42; O 2.08 -1.24 -2.25; Sn 1.55 -1.23 2.71; O 0.01 -0.27 3.48", "imaginary_wavenumber_cm⁻¹": 1040}, "end": {"hydrogen_is": "a hydroxyl", "hydrogen": [{"nearest_O_Å": 0.99, "next_O_Å": 1.92, "between_those_O_Å": 2.87, "nearest_O's_metals": "Zn at 2.05 Å (4 O), Sn at 2.06 Å (6 O), Sn at 2.41 Å (6 O)", "Bader_charge_e": 0.62}]}, "end_over_the_start_eV": {"r²SCAN": 0.64, "HSE06": 0.72, "DD-PBE0": 0.72, "HISS": 0.79}, "barrier_eV": {"r²SCAN": 0.82, "HSE06": 0.98, "DD-PBE0": 1.0, "HISS": 1.21}, "barrier's_range_across_methods": {"eV": 0.39, "percent_of_their_mean": 39}, "zero-point_change_eV": -0.16, "rates": {"100 °C": {"prefactor_THz": 2100.0, "log10_of_the_rate_per_second": {"r²SCAN": 4.2, "HSE06": 2.1, "DD-PBE0": 1.8, "HISS": -1.0}, "range_in_decades": 5.2, "H's_rate_over_D's": 3.3}, "250 °C": {"prefactor_THz": 710.0, "log10_of_the_rate_per_second": {"r²SCAN": 7.0, "HSE06": 5.4, "DD-PBE0": 5.2, "HISS": 3.2}, "range_in_decades": 3.7, "H's_rate_over_D's": 2.4}, "400 °C": {"prefactor_THz": 410.0, "log10_of_the_rate_per_second": {"r²SCAN": 8.5, "HSE06": 7.3, "DD-PBE0": 7.1, "HISS": 5.6}, "range_in_decades": 2.9, "H's_rate_over_D's": 2.0}}, "notes": ["At the end, relaxing in HSE06 led to another structure, with a move of 0.7 Å, so that has no value."]}, {"hop": "the proton moves to another O", "saddles_on_the_way": 2, "H_moves_Å": [3.44], "film's_change": {"furthest_move": "Zn by 0.65 Å", "move_over_0.5_Å": "1 Zn and 1 O", "bonds_broken": "1 Sn–O and 1 Zn–O", "bonds_made": "1 Zn–O"}, "saddle": {"its_unstable_mode_moves_most": "H", "hydrogen": [{"nearest_O_Å": 1.208, "next_O_Å": 1.28, "between_those_O_Å": 2.36, "nearest_O's_metals": "Sn at 2.04 Å (6 O), Zn at 2.14 Å (4 O), Sn at 2.19 Å (6 O)", "Bader_charge_e": 0.61}], "atoms_within_3.5_Å_of_the_moving_H_xyz": "H 0.00 0.00 0.00; O -0.74 -0.89 0.35; O 1.09 0.21 -0.64; Sn 1.00 -1.79 -0.62; O 0.25 2.47 0.17; O -1.62 0.43 -2.04; Sn -2.64 -0.56 -0.32; O 1.52 -1.78 1.41; Zn -1.42 2.18 -1.00; Sn 2.13 1.92 -0.55; O -2.65 1.35 0.31; Zn -0.88 -1.79 2.28; Sn 1.78 -0.13 2.52; O 0.13 -1.94 -2.44; O 2.74 1.33 1.45; O -2.07 -0.32 2.68; O 0.46 1.21 3.21", "imaginary_wavenumber_cm⁻¹": 1202}, "end": {"hydrogen_is": "a hydroxyl", "hydrogen": [{"nearest_O_Å": 0.978, "next_O_Å": 2.44, "between_those_O_Å": 2.82, "nearest_O's_metals": "Sn at 2.08 Å (6 O), Sn at 2.24 Å (6 O), Zn at 2.24 Å (4 O)", "Bader_charge_e": 0.59}]}, "end_over_the_start_eV": {"r²SCAN": 0.55, "HSE06": 0.58, "DD-PBE0": 0.58, "HISS": 0.6}, "barrier_eV": {"r²SCAN": 0.91, "HSE06": 0.94, "DD-PBE0": 0.94, "HISS": 1.01}, "barrier's_range_across_methods": {"eV": 0.11, "percent_of_their_mean": 11}, "zero-point_change_eV": -0.11, "rates": {"100 °C": {"prefactor_THz": 170.0, "log10_of_the_rate_per_second": {"r²SCAN": 2.0, "HSE06": 1.6, "DD-PBE0": 1.5, "HISS": 0.6}, "range_in_decades": 1.4, "H's_rate_over_D's": 5.4}, "250 °C": {"prefactor_THz": 42.0, "log10_of_the_rate_per_second": {"r²SCAN": 4.9, "HSE06": 4.6, "DD-PBE0": 4.5, "HISS": 3.9}, "range_in_decades": 1.0, "H's_rate_over_D's": 3.0}, "400 °C": {"prefactor_THz": 22.0, "log10_of_the_rate_per_second": {"r²SCAN": 6.6, "HSE06": 6.3, "DD-PBE0": 6.3, "HISS": 5.8}, "range_in_decades": 0.8, "H's_rate_over_D's": 2.3}}}], "notes": ["At the start, relaxing in HSE06 led to another structure, with a move of 0.7 Å, so that has no value."]}, {"charge": "−1", "start": {"hydrogen_is": "H on metal", "hydrogen": [{"nearest_O_Å": 2.153, "its_metals": "Sn at 1.68 Å (6 O)", "Bader_charge_e": -0.31}]}, "search": "22 relaxations at neighbouring places, 11 NEBs and 17 saddles", "ionising": "It can give electrons to the conduction band, as it becomes a hydroxyl. In r²SCAN the lowest such way found has its top 0.35 eV over the start. That is only an upper bound, and has no rate, since the band lies well over its true edge at this k-point. That way is lower than any hop that was found at this charge, so in r²SCAN it would probably ionise first.", "hops": [{"hop": "H moves among the metals", "saddles_on_the_way": 1, "H_moves_Å": [1.81], "film's_change": {"furthest_move": "O by 0.47 Å", "bonds_broken": "1 Zn–O", "bonds_made": "1 Sn–O"}, "saddle": {"its_unstable_mode_moves_most": "H", "hydrogen": [{"nearest_O_Å": 2.339, "its_metals": "Sn at 2.01 Å (6 O), Sn at 2.22 Å (6 O)", "Bader_charge_e": -0.36}], "atoms_within_3.5_Å_of_the_moving_H_xyz": "H 0.00 0.00 0.00; Sn -0.28 1.61 1.18; Sn 0.74 -1.75 -1.13; O -1.27 -0.06 1.97; O -1.36 0.73 -1.77; O 1.50 0.32 -1.81; O 1.85 1.59 0.82; O 0.22 -2.42 0.85; O -2.24 -1.82 -0.57; Sn -1.78 -1.93 1.39; O -0.44 2.97 -0.36; O 2.55 -1.72 -0.20; O -0.12 -1.39 -3.01; Sn 0.10 0.56 -3.28; Sn 2.68 1.80 -1.00; O 1.88 -0.92 2.77", "imaginary_wavenumber_cm⁻¹": 474}, "end": {"hydrogen_is": "H on metal", "hydrogen": [{"nearest_O_Å": 1.912, "its_metals": "Sn at 1.69 Å (6 O)", "Bader_charge_e": -0.26}]}, "end_over_the_start_eV": {"r²SCAN": 0.36, "HSE06": 0.41, "DD-PBE0": 0.42, "HISS": 0.53}, "barrier_eV": {"r²SCAN": 0.83, "HSE06": 0.95, "DD-PBE0": 0.96, "HISS": 1.14, "HSE06, relaxed": 0.95}, "barrier's_range_across_methods": {"eV": 0.31, "percent_of_their_mean": 32}, "zero-point_change_eV": -0.11, "rates": {"100 °C": {"prefactor_THz": 550.0, "log10_of_the_rate_per_second": {"r²SCAN": 3.6, "HSE06": 2.0, "DD-PBE0": 1.7, "HISS": -0.6, "HSE06, relaxed": 1.9}, "range_in_decades": 4.2, "H's_rate_over_D's": 2.3}, "250 °C": {"prefactor_THz": 260.0, "log10_of_the_rate_per_second": {"r²SCAN": 6.5, "HSE06": 5.3, "DD-PBE0": 5.1, "HISS": 3.4, "HSE06, relaxed": 5.3}, "range_in_decades": 3.0, "H's_rate_over_D's": 1.8}, "400 °C": {"prefactor_THz": 180.0, "log10_of_the_rate_per_second": {"r²SCAN": 8.1, "HSE06": 7.2, "DD-PBE0": 7.1, "HISS": 5.7, "HSE06, relaxed": 7.1}, "range_in_decades": 2.3, "H's_rate_over_D's": 1.6}}, "notes": ["At the end, relaxing in HSE06 led to another structure, with a move of 1.3 Å, so that has no value."]}]}], "note_on_the_runs": "A run of rough relaxations has up to four, with the time of all and the steps of the longest.", "run_times": ["rough r²SCAN relaxations of a search, in our DFT code, 10 runs (153 atoms): 159 to 914 s each on 4 vCPUs (AMD EPYC, AMD EPYC 9755, Intel Xeon).", "rough r²SCAN bands, with their saddles and descents, in our DFT code, 49 runs (153 atoms): 321 to 9,081 s each on 4 vCPUs (AMD EPYC, Intel Xeon).", "r²SCAN saddle search and single point, in our DFT code, 5 runs (153 atoms): 176 to 677 s each on 8 vCPUs (AMD EPYC, Intel Xeon).", "single points in HSE06, DD-PBE0, HISS, with the search for lower states, in our DFT code, 4 runs (153 atoms): 36 to 65 s each on one H100.", "HSE06 saddle search and single point, in our DFT code, 4 runs (153 atoms): 811 to 1,481 s each on 16 vCPUs (AMD EPYC, Intel Xeon).", "r²SCAN relaxation and single point, in our DFT code, 4 runs (153 atoms): 140 to 236 s each on 8 vCPUs (AMD EPYC).", "single points in HSE06, DD-PBE0, HISS, with the search for lower states, in our DFT code, 4 runs (153 atoms): 515 to 660 s each on 16 vCPUs (AMD EPYC).", "HSE06 relaxation and single point, in our DFT code, 4 runs (153 atoms): 20 to 37 s each on one H100.", "the whole cell's rough r²SCAN force constants, by finite differences, in our DFT code, 7 runs (153 atoms): 156 to 201 s each on one H100.", "single points in r²SCAN, HSE06, DD-PBE0, HISS, with the search for lower states, in our DFT code, 2 runs (153 atoms): 39 to 40 s each on one H100."]}